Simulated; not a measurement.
{"formula": "YCrCl6", "space_group": "C2", "property": "band gap", "method": {"name": "HSE06, without phonons or spin–orbit coupling", "program": "dft", "known_error": "In our tests on 44 magnetic insulators of 3d metals, HSE06 missed the measured gap, mostly an edge of absorption, by 0.7 eV on average, and was usually too wide."}, "notes": ["The least direct gap is taken within one spin.", "HSE06's band edges were sought on its k-mesh, at points where the ground state's bands lie at or near their edges, and where its own levels pointed to a narrower gap. So a place that symmetry doesn't fix is usually taken from those bands, and is only rough.", "Excitations within a partly filled d shell can absorb light far below this gap.", "Coordinates of k are in the reciprocal axes of the conventional cell.", "The remaining notes are on the crystal's structure and ground state.", "r²SCAN+U+rVV10 can choose the wrong magnetic order, or give one to a crystal that really has none."], "caution": "The crystal's structure or ground state is in some doubt; see the notes after the results.", "structure": {"cell": {"a": 6.407, "b": 11.085, "c": 6.199, "beta": 110.13}, "sites": [["Y", "2a", 0, 0, 0], ["Cr", "2a", 0, 0.3324, 0], ["Cl", "4c", 0.2227, 0.3332, 0.7661], ["Cl", "4c", 0.2248, 0.1824, 0.2426], ["Cl", "4c", 0.2307, 0.4819, 0.2396]], "relaxed_in": "r²SCAN+U+rVV10 (U = 1 eV on Cr)", "starting_structure": "a calculated one from the Open Quantum Materials Database"}, "values": {"band_gap_eV": 4.03, "gap_type": "indirect", "valence_top_at": "near k = (0.52, 0, −0.52)", "conduction_bottom_at": "zone-boundary point k = (0, 1, 0.5)", "least_direct_gap_eV": 4.16, "least_direct_gap_at": "near k = (0.47, 0, −0.44)", "sizes_of_the_largest_moments_within_atomic_spheres_μB": {"Cr": 2.77}}, "ground_state": {"method": "r²SCAN+U+rVV10", "program": "dft", "energy_above_hull_meV_per_atom": 33, "band_gap_eV": 2.79, "magnetic_order": "ferromagnetic", "kind_of_order_is_decided_in_this_method": false}, "notes_on_the_results": {"notes": ["Both edges belong to the majority spin.", "The remaining notes are on the crystal's structure and ground state.", "The magnetic order is undecided, since the lowest states are too close to rank with confidence.", "The gap depends on the order: in r²SCAN+U+rVV10 and on the same k-points, another state, with opposed spins and no net moment, has a gap that is 0.26 eV wider."]}, "run_times": {"this_property": ["HSE06 single point with band energies (8 atoms, 36 k-points, bands at 6 k-points, spin-polarised): 29 s on 16 vCPUs (Intel Xeon)."]}}